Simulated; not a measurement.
{"formula": "La6FeGe2", "space_group": "P-62m", "property": "magnetocrystalline anisotropy and orbital moments", "method": {"name": "r²SCAN with spin–orbit coupling, in the projected form, by second variation, summed by tetrahedra", "program": "dft", "known_error": "On 20 ferromagnetic metals in our tests, given their measured structures and orders, it had the measured easy direction for 16 and the anisotropy constant within a factor of two for 10, but another order can reverse its sign. r²SCAN has no unique form for spins that can tilt. On 60 random magnets with small cells, in the DFT code but with smearing, older PAW data and coarser k-meshes, the spin–orbit part in its multicollinear form, which we trust less, differed from the projected form's by a median of 21%, and had the other sign for 6. In the projected form, second variation came within 10% of self-consistent runs for 56 of the 58 of those that had both."}, "notes": ["The anisotropy is for 0 K, and includes the dipolar energy. We haven't tested the orbital moments against measurements.", "An element's sites are numbered as they come in the structure.", "The remaining notes are on the crystal's structure and ground state.", "r²SCAN can give a metal moments that are too large, or that the real one lacks, and can choose the wrong order."], "caution": "The crystal's structure or ground state is in some doubt; see the notes after the results.", "structure": {"cell": {"a": 8.059, "c": 4.614}, "sites": [["La", "3f", 0.4322, 0, 0], ["La", "3g", 0.7702, 0, 0.5], ["Fe", "1a", 0, 0, 0], ["Ge", "2d", "1/3", "2/3", 0.5]], "relaxed_in": "r²SCAN", "starting_structure": "a calculated one from the Alexandria database"}, "values": {"anisotropy_constant_MJ_per_m3": 0.2, "anisotropy_energy_meV_per_magnetic_atom": 0.33, "easy_axis": "c", "hard_axis": "a", "direction_is_clear_of_the_k_point_error": true, "orbital_moments_μB": {"spins along c": {"La1": -0.012, "Fe": 0.051}, "spins along [120]": {"La1": -0.01, "Fe": 0.04}}}, "ground_state": {"method": "r²SCAN", "program": "dft", "energy_above_hull_meV_per_atom": null, "magnetic_order": "antiferromagnetic"}, "notes_on_the_results": {"notes": ["In the calculated order, spins are opposed in all of the Fe–Fe pairs at 4.61 Å. The real crystal's pattern can be another.", "Spin–orbit coupling is added to the collinear state by second variation. In r²SCAN the spin moments within atomic spheres are La1 ±0.16 and ±0.10; Fe ±2.70 μB.", "The easiest direction is c. Spins along [120] cost 0.328 meV per magnetic atom more, and along a, the hardest, 0.421. The barrier between the first two is K = 0.203 MJ/m³, to within about 0.009 from the k-points and how they are summed. The order has less symmetry than the crystal, and this is for the domain whose spins are reversed by the shortest step along [110] and kept by that along a.", "In meV per magnetic atom, the energy along [120] less that along c is made of +0.302 from spin–orbit coupling in second variation with smearing, +0.027 from removing the smearing and −0.001 from the dipolar fields between the atoms (without a sample's shape). Half the change in each element's spin–orbit energy is La +0.351, Fe −0.076, Ge +0.022. That splits what two elements cause together equally between them, and would add up to the first part if second order were exact.", "Orbital moments are means over a site's atoms, projected on orthogonalised (Löwdin) atomic orbitals, in second variation, and positive where parallel to the atom's spin.", "The dipolar part is summed over the spin density of the run without spin–orbit coupling. It leaves out each atom's field on itself, taking an atom to be all the points that lie nearest to it. With touching spheres as the atoms, it would be +0.001 meV per magnetic atom, in place of −0.001.", "In its projected form, r²SCAN sees the spin density only along the direction that is being tested, so a tilt of the spins away from that direction has no exchange field.", "The finest k-mesh has 600 points. The directions' energies are summed on it by tetrahedra, which have no smearing but converge more slowly with the k-mesh. The density, the spin and orbital moments and the elements' shares have a Gaussian smearing of 0.1 eV. The PAW data and the cutoff, of 561 eV, are the defaults of the DFT code.", "The remaining notes are on the crystal's structure and ground state.", "In its magnetic order, a distortion shifts atoms by up to 0.02 Å, which is averaged out in the structure that is given.", "The energy above the hull isn't given."]}, "run_times": {"this_property": ["r²SCAN single point (18 atoms, 75 k-points, spin-polarised): 61 s on 8 vCPUs (Intel Xeon).", "NumPy and SciPy, dipolar sum over the spin density: 12 s on 8 vCPUs (Intel Xeon).", "r²SCAN single point with force-theorem magnetic anisotropy, continued from the converged state (18 atoms, 75 k-points, 600-point k-mesh for the non-self-consistent bands, spin-polarised): 7.9 min on 8 vCPUs (Intel Xeon).", "Together these used 73 vCPU-minutes."]}}